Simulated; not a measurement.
{"formula": "CrP4", "space_group": "C2/c", "property": "relaxed structure and ground state", "method": {"name": "B3LYP", "program": "dft", "in_general": "The crystal is relaxed with density functional theory in a plane-wave PAW code, using B3LYP, a hybrid functional that was fitted to molecules, with a fifth of exact exchange, with spin. DFT starts from a learned potential's guess (PET-MAD or PET-OMat) where that lies near the starting structure, and from the starting structure too where the guess goes far. A few collinear magnetic orders are tried wherever a moment survives, and the relaxation keeps the starting symmetry unless such an order lowers it. All this is at 0 K, for perfectly ordered crystals, without zero-point energy, spin–orbit coupling, a Hubbard U or long-range dispersion forces. Here r²SCAN relaxes each crystal first and searches its magnetic orders. B3LYP then relaxes it again on a coarser k-mesh, and its energy is corrected to the usual mesh by the change that r²SCAN shows between the two. In HSE06, where we tested it, that leaves an error of about 2 meV per atom in an insulator, and up to 20 in a metal. Where both functionals give a crystal no moments and a gap of over 0.15 eV, and r²SCAN shows that the coarser mesh displaces its structure, that is corrected in the same way."}, "values": {"volume_Å3_per_atom": 16.62, "density_g_per_cm3": 3.51, "formation_energy_eV_per_atom": -0.219, "band_gap_eV": 1.39, "least_direct_gap_eV": 1.78, "magnetic_order": "antiferromagnetic", "net_spin_moment_μB_per_formula_unit": 0.0, "largest_atomic_spin_moment_μB": 1.82}, "structure": {"cell": {"a": 5.262, "b": 11.062, "c": 6.167, "beta": 112.16}, "sites": [["Cr", "4e", 0, 0.0766, 0.25], ["P", "8f", 0.2256, 0.2657, 0.8146], ["P", "8f", 0.227, 0.4197, 0.3157]], "relaxed_in": "B3LYP", "starting_structure": "a calculated one from the Materials Project", "before_relaxation": {"space_group": "C2/c", "cell": {"a": 5.174, "b": 10.696, "c": 5.725, "beta": 110.62}, "sites": [["Cr", "4e", 0, 0.061, 0.25], ["P", "8f", 0.2263, 0.2801, 0.8097], ["P", "8f", 0.2274, 0.4114, 0.3226]]}}, "notes_on_the_results": {"notes": ["Relaxed CrP₄: space group C2/c, 10 atoms in the primitive cell, 16.62 Å³ per atom, 3.51 g/cm³", "Neighbours: Cr has 6 P (2 at 2.38, 2 at 2.39 and 2 at 2.52 Å) [CrP₆ octahedron, angles 86 to 94°]. P1 has 3 P (1 at 2.20, 1 at 2.23 and 1 at 2.25 Å) and 1 Cr at 2.39 Å. P2 has 2 P at 2.21 and 2.25 Å and 2 Cr at 2.38 and 2.52 Å. The shortest Cr–Cr distance is 3.52 Å.", "Formation energy: −0.219 eV per atom, from antiferromagnetic bcc Cr (space group Im-3m) and black P (space group Cmce; measured enthalpies usually start from red P or else from white P, which lies higher).", "Magnetism: undecided, since B3LYP can't rank its best parallel and opposed orders. The results here are for the one that is antiferromagnetic, with no net moment. Spins are opposed in all of the Cr–Cr pairs at 3.52 Å and in none at 5.00 Å. The spins form alternating (1 0 −1) layers, 2.3 Å apart. The moments within atomic spheres, whose radii are about 0.4 of each atom's shortest bond and so grow with it, are Cr ±1.82 μB. r²SCAN searched the magnetic orders from 22 collinear starts, and its best with opposed spins was then relaxed in B3LYP, as were parallel spins. In B3LYP it lies 29 meV per Cr below them, give or take 100 on these k-meshes, which is too little to rank them. The order that can't be ranked against this one has a net moment. So that difference isn't given as the energy between orders. In r²SCAN itself, the best order with opposed spins lies 5.2 meV per Cr below parallel spins. The parallel state has little or no gap there.", "r²SCAN had relaxed the crystal to 15.54 Å³ per atom.", "Band gap (B3LYP): 1.39 eV, indirect. The least direct gap is 1.78 eV. That is in the zone of the magnetic cell, which is twice as large as the crystal's primitive cell and folds its bands. On this structure r²SCAN's gap is 0.26 eV, and its least direct gap is 0.50 eV."]}, "run_times": {"this_calculation": ["r²SCAN single point, 9 runs: from 6 s (10 atoms, 60 k-points, spin-polarised) to 17 s (10 atoms, 288 k-points) on 4 vCPUs, summing to 1.7 min.", "r²SCAN single point, 34 runs: from 5 s (10 atoms, 240 k-points, spin-polarised, light settings) to 40 s (20 atoms, 360 k-points, spin-polarised) on 16 vCPUs, summing to 7.8 min.", "r²SCAN relaxation, 7 runs: from 7 s (10 atoms, 120 k-points, 6 steps) to 41 s (20 atoms, 60 k-points, spin-polarised, 7 steps) on 16 vCPUs, summing to 2.5 min.", "B3LYP single point, 4 runs: from 13 s (10 atoms, 60 k-points) to 66 s (20 atoms, 30 k-points, spin-polarised) on 16 vCPUs (AMD EPYC), summing to 2.5 min.", "B3LYP single point, 6 runs (spin-polarised): from 2.3 min (10 atoms, 60 k-points) to 11 min (20 atoms, 30 k-points) on 16 vCPUs, summing to 42 min.", "B3LYP relaxation, 2 runs (spin-polarised): 11 min (10 atoms, 60 k-points, 6 steps) and 30 min (20 atoms, 30 k-points, 7 steps) on 16 vCPUs.", "B3LYP relaxation (20 atoms, 30 k-points, spin-polarised, 6 steps): 2.0 min on 16 vCPUs (AMD EPYC).", "r²SCAN single point with band energies, 4 runs (20 atoms, 126 k-points, spin-polarised): from 24 s (bands at 34 k-points) to 55 s (bands at 75 k-points) on 16 vCPUs, summing to 2.2 min.", "B3LYP single point with band energies (20 atoms, 24 k-points, bands at 7 k-points, spin-polarised): 85 s on 16 vCPUs (Intel Xeon).", "Together these used 27 vCPU-hours."]}}